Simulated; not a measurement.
{"formula": "Rh6PtAl", "space_group": "C2/m", "property": "Bader charges", "method": {"name": "r²SCAN, with Bader's analysis of the density", "program": "our DFT code", "known_error": "In our tests on over 100 crystals, our DFT code's and VASP's mean charges of an element differed by 0.01 e in the median, and by about 0.3 e at most, in perchlorates, where our DFT code's match a calculation with all the electrons."}, "notes": ["Sites are numbered by element in the order of the structure's list, and are given only where an element's atoms differ by 0.05 e or more.", "A Bader charge is not an oxidation state: in a salt it's usually smaller, and in an alloy it also counts how the atoms share the space.", "Our own script averages the atoms' charges, and gives any maximum of the density on a bond between two like atoms of a non-metal or metalloid to those atoms.", "Electrons between the atoms, as in an electride, count as an atom's unless the density has a maximum there.", "The values leave out spin–orbit coupling."], "values": {"mean_charges_e": {"Rh": -0.28, "Pt": -0.33, "Al": 2.04}, "charges_of_unlike_sites_e": {"Rh1": -0.15, "Rh2": -0.44, "Rh3": -0.26}, "mean_basin_volumes_Å3": {"Rh": 15.0, "Pt": 15.8, "Al": 5.3}}, "structure": {"cell": {"a": 8.51, "b": 3.829, "c": 7.653, "beta": 116.98}, "sites": [["Rh", "4i", 0.2453, 0, 0.8673], ["Rh", "4i", 0.2517, 0, 0.3787], ["Rh", "4i", 0.5, 0, 0.2534], ["Pt", "2a", 0, 0, 0], ["Al", "2c", 0, 0, 0.5]], "relaxed_in": "r²SCAN", "starting_structure": "a calculated one from the Alexandria database"}, "ground_state": {"method": "r²SCAN", "program": "our DFT code", "energy_above_hull_meV_per_atom": 46, "magnetic_order": "none"}, "run_times": {"this_property": ["Our DFT code, r²SCAN single point with Bader charges (8 atoms, 882 k-points): 15 s on 16 vCPUs (AMD EPYC)."]}}